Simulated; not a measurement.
{"molecule": "B(OEt)3", "what": "The cross section and rate for the ionisation of triethoxyborane (TEB) by electrons, with its polarisability, in the gas", "formula": "C6H15BO3", "ligands": {"OEt": "ethoxo"}, "about": "Each species is calculated as one molecule in vacuum, in its lowest form found. Molecules are chosen to fill series, and some have never been made.", "series": ["The ions of M(OEt)3, in the gas", "The ions of BX3, in the gas", "The ions of BH₃₋ₙ(OEt)ₙ, in the gas", "The ions of BMe₃₋ₙ(OEt)ₙ, in the gas", "The ions of BCl₃₋ₙ(OEt)ₙ, in the gas", "The ions of B(OEt)ₙ, in the gas"], "method": {"structure": "The lowest form found of the neutral, a singlet, from starts that the learned potential OrbMol-v2 proposed. It was relaxed in ωB97X-D3(BJ), in PySCF.", "cross_section": "The binary-encounter-Bethe (BEB) model of Kim and Rudd (Phys. Rev. A 50, 3954), a formula with no fitted constant, on the binding and kinetic energies of Hartree–Fock orbitals from PySCF 2.15.1. Those are in def2-TZVP. The level with the largest share (97%) of the orbital that ωB97X-D3(BJ)'s ion lacks is moved to ωB97M-V's vertical ionisation energy, as is any that lies above that, and the others keep Hartree–Fock's energies, which are often too deep. The rates depend strongly on those levels, so they're rougher than the peak. It's the total over all the ions that a collision gives, but leaves out excitation followed by autoionisation. Orbitals of like energies are listed together.", "on_G₀W₀'s_levels": "The same sum, on ωB97X-D3(BJ)'s orbitals in that basis, with their binding energies from PySCF's G₀W₀ (density-fitted, by analytic continuation), and with no level moved. Each estimates a band of the photoelectron spectrum, without spin–orbit coupling, though beyond about 20 eV a real band often breaks up into satellites. Levels that DFT puts deeper than 40 eV only keep DFT's energies, and are marked so. A level's make-up is Löwdin's, in the free atoms' orbitals.", "dipole_and_polarisability": "ωB97M-V without its VV10 term, in PySCF, with all electrons in x2c-TZVPPall and diffuse functions. The polarisability is the electronic part alone, from the dipole in small static fields."}, "checks_against_measurements": ["On 13 measured peak cross sections of main-group molecules (etchants, CO2 and halides of Si, Ga, Ge and Sn), BEB on Hartree–Fock's levels is off by a mean of 1.54 Å² (20.6%), and it misses the limits that were set beforehand (20% in values, 50% in their differences, and 85% of those with the right sign). Its mean signed error is -9.8%, and its largest is 3.71 Å². Its differences between related molecules are 38% off, and 10 of the 11 that are clearly not zero have the right sign. On those 13, BEB on G₀W₀'s levels is off by 22.7%, and misses the limits too. On 7 more (alcohols, oxides of nitrogen and C2H2), which are too few to judge, the two are off by 12.5% and 20.6%, or 16.1% and 19.5% with a rough value for SiMe4.", "The rates, and the cross sections away from the peak, aren't checked.", "On 240 measured photoelectron bands up to 20 eV, of 50 small closed-shell molecules with no metal (matched in order), G₀W₀ is off by a mean of 0.24 eV (1.6%) and at most 1.0 eV, which passes the limit of 3% that was set beforehand. On 58 measured first bands of closed shells, many with heavy atoms, G₀W₀ is off by a mean of 0.15 eV (1.3%) and at most 0.5 eV, which passes the limit of 3% that was set beforehand. Radicals' aren't checked.", "On 16 measured polarisabilities (of hydrides, halides, three metallocenes and OsO4), ωB97M-V is off by a mean of 0.31 Å³ (3.6%), which passes the limit of 6% that was set beforehand, as do its trends. It had no case like this one, so this counts as unchecked."], "vertical_ionisation_energy_eV": {"ωB97M-V": 10.18, "PBE0-D3(BJ)": 9.76, "r²SCAN-D4": 9.37, "B2GP-PLYP-D3(BJ)": 10.15, "CCSD(T)": 10.35}, "Hartree–Fock_orbitals_[binding_eV,kinetic_eV,electrons]": [[11.9, 54.6, 4, "moved to the ionisation energy"], [12.6, 43.5, 4], [12.9, 38.0, 2], [13.1, 43.5, 2], [14.1, 35.7, 6], [14.8, 37.5, 6], [15.8, 41.3, 4], [16.4, 33.2, 2], [17.0, 36.9, 4], [17.2, 40.7, 2], [18.8, 40.0, 4], [19.5, 44.8, 2], [23.0, 40.2, 6], [27.5, 39.5, 6], [36.6, 71.3, 4], [37.9, 67.3, 2], [208.1, 296.6, 2], [306.0, 436.0, 12], [559.1, 794.3, 6]], "BEB_cross_section_Å²": {"12 eV": 0.332, "15 eV": 1.59, "20 eV": 5.76, "30 eV": 12.9, "50 eV": 19.5, "70 eV": 21.4, "100 eV": 21.4, "200 eV": 17.6, "500 eV": 10.6, "1000 eV": 6.49}, "its_peak": {"eV": 84, "Å²": 21.7}, "BEB_rate_coefficient_for_Maxwellian_electrons_m³_per_s": {"kT = 2 eV": {"value": 2.6e-16, "with_the_methods'_highest_and_lowest_ionisation_energies": [2.5e-16, 3.6e-16]}, "kT = 3 eV": {"value": 2.6e-15, "with_the_methods'_highest_and_lowest_ionisation_energies": [2.5e-15, 3.1e-15]}, "kT = 5 eV": {"value": 2e-14, "with_the_methods'_highest_and_lowest_ionisation_energies": [2e-14, 2.2e-14]}, "kT = 10 eV": {"value": 1.3e-13, "with_the_methods'_highest_and_lowest_ionisation_energies": [1.2e-13, 1.3e-13]}}, "on_G₀W₀'s_levels": {"G₀W₀_levels_[binding_eV,kinetic_eV,electrons,make-up]": [[10.6, 59.3, 4, "71% O 2p"], [11.5, 49.5, 4, "46% O 2p, 27% H 1s"], [11.9, 47.3, 2, "40% O 2p, 29% H 1s"], [12.1, 44.9, 2, "44% C 2p, 31% O 2p"], [13.3, 36.7, 6, "45% C 2p, 33% H 1s"], [13.8, 34.6, 6, "48% C 2p, 30% H 1s"], [14.6, 39.7, 4, "57% C 2p, 25% O 2p"], [15.3, 34.9, 2, "52% C 2p, 21% H 1s"], [15.8, 36.0, 6, "48% C 2p, 25% O 2p"], [17.2, 39.0, 4, "38% C 2p, 35% O 2p"], [17.8, 43.4, 2, "34% C 2p, 33% O 2p"], [20.7, 41.7, 6, "30% C 2s, 27% H 1s"], [24.2, 41.0, 6, "52% C 2s, 25% H 1s"], [31.0, 71.4, 4, "62% O 2s"], [32.2, 67.2, 2, "61% O 2s"], [187.5, 296.1, 2, "99% B 1s", "DFT's"], [280.0, 435.5, 12, "99% C 1s", "DFT's"], [522.8, 793.8, 6, "100% O 1s", "DFT's"]], "BEB_cross_section_Å²": {"12 eV": 0.294, "15 eV": 2.19, "20 eV": 7.26, "30 eV": 15.2, "50 eV": 22.3, "70 eV": 24.1, "100 eV": 23.9, "200 eV": 19.4, "500 eV": 11.6, "1000 eV": 7.09}, "its_peak": {"eV": 80, "Å²": 24.3}, "BEB_rate_coefficient_for_Maxwellian_electrons_m³_per_s": {"kT = 2 eV": 3.2e-16, "kT = 3 eV": 3.3e-15, "kT = 5 eV": 2.5e-14, "kT = 10 eV": 1.5e-13}, "agreement": "Its first level, at 10.55 eV, is 4% above ωB97M-V's vertical ionisation energy. Its peak is 12% above that on Hartree–Fock's levels, and its rate at kT = 3 eV is 25% above theirs."}, "in_ωB97M-V": {"dipole_moment_D": 0.32, "mean_polarisability_Å³": 15.1}, "atoms_in_ωB97X-D3(BJ)_Å": "B 0.000 0.000 0.000; C -2.096 -1.950 1.408; C -0.696 -2.163 0.857; O 0.088 -0.975 0.958; H -2.633 -1.194 0.813; H -2.672 -2.889 1.371; H -2.055 -1.610 2.454; H -0.739 -2.497 -0.192; H -0.164 -2.933 1.439; C -1.967 1.871 -1.677; C -0.929 0.837 -2.082; O -0.803 -0.185 -1.094; H -1.656 2.389 -0.757; H -2.090 2.624 -2.473; H -2.943 1.392 -1.500; H -1.229 0.331 -3.013; H 0.048 1.316 -2.254; C 0.715 1.928 2.438; C 1.536 1.374 1.284; O 0.726 1.154 0.130; H 0.213 2.863 2.143; H 1.363 2.141 3.303; H -0.050 1.201 2.750; H 2.033 0.436 1.579; H 2.314 2.093 0.982", "run_times": ["ωB97X-D3(BJ) relaxations of a neutral species, with its vibrations, and its single points in four functionals and with spin–orbit coupling, and its ions at that structure, its Hartree–Fock orbitals and its dipole in small fields, in PySCF (25 atoms): 1,380 s on 8 vCPUs (AMD EPYC).", "ωB97X-D3(BJ) single points of a neutral and its cation, with the neutral's Hartree–Fock orbitals and G0W0 levels, in PySCF (25 atoms): 136 s on 8 vCPUs (AMD EPYC)."]}